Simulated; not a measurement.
{"formula": "CuAu4Zn2Sn", "space_group": "R-3m", "property": "orbital make-up of the electronic states", "method": {"name": "r²SCAN, with Löwdin's projections of the states", "program": "our DFT code", "known_error": "In our tests on 61 crystals, our DFT code and VASP agreed within 0.05 eV on a centre and 1 point on a share nine times in ten, but another choice of orbitals often changes a share by 10 to 60% of itself, and typically moves a centre by 0.1 eV, or by 0.3 for an early metal's d and 0.7 for a metal's p."}, "notes": ["Our DFT code projects the states on free atoms' orbitals, made orthogonal by Löwdin's method, and our own script averages over energy, so counts and shares are approximate.", "A shell's centre is the mean energy of the middle 80% of its filled states, over all its element's atoms, and its marks are the means around their 10% and 90% points. Its count includes its share of the bonds, so a formally empty shell has one too.", "In our tests against measurement (in arXiv:1505.05245 and arXiv:2007.11150), r²SCAN put the d states of Zn and Cd 1.6 to 3.2 eV too high.", "Energies are from the Fermi level, and states are counted down to −12 eV, or −17 for Zn 3d, Sn 5s and Sn 5p. A shell may have gaps between its marks, so its centre is a mean and needn't be a level. Weight in a distant band can pull a mark far out, and the centre too.", "Densities of states are of both spins, and are converged to about 5%, except beside narrow peaks and in dips. Those at the Fermi level are averaged over about 0.1 eV, so beside a steep edge they take in its tail.", "These states are calculated without spin–orbit coupling, which would split Au 5d and Sn 5p."], "caution": "Some of these results are doubtful; see the notes after them.", "structure": {"cell": {"a": 4.373, "c": 25.041}, "sites": [["Cu", "3a", 0, 0, 0], ["Au", "6c", 0, 0, 0.109], ["Au", "6c", 0, 0, 0.3722], ["Zn", "6c", 0, 0, 0.2648], ["Sn", "3b", 0, 0, 0.5]], "relaxed_in": "r²SCAN", "starting_structure": "a calculated one from the Alexandria database"}, "values": {"filled_shells": {"Cu 3d": {"electrons_per_atom": 9.8, "centre_eV": -2.72, "lower_mark_eV": -4.6, "upper_mark_eV": -2.1}, "Au 5d": {"electrons_per_atom": 9.7, "centre_eV": -5.02, "lower_mark_eV": -6.8, "upper_mark_eV": -3.3}, "Zn 3d": {"electrons_per_atom": 10.0, "centre_eV": -7.89, "lower_mark_eV": -8.1, "upper_mark_eV": -6.7}, "Sn 5s": {"electrons_per_atom": 1.8, "centre_eV": -7.1, "lower_mark_eV": -9.8, "upper_mark_eV": -1.6}, "Sn 5p": {"electrons_per_atom": 3.0, "centre_eV": -3.51, "lower_mark_eV": -7.1, "upper_mark_eV": -0.6}}, "states_at_the_fermi_level_per_eV_per_atom": 0.29, "mean_states_per_eV_per_atom_in_ranges_from_the_fermi_level": {"−1.5 to 0 eV": 0.31, "−0.3 to 0 eV": 0.29, "0 to 0.3 eV": 0.31, "0 to 1.5 eV": 0.3}, "shares_at_the_fermi_level_percent": {"Sn 5p": 21, "Au 5d": 12, "Cu 3d": 5, "Sn 5s": 3, "Zn 3d": 1, "the rest": 58}, "states_at_the_fermi_level_per_eV_per_atom_of_its_element": {"Cu 3d": 0.1, "Au 5d": 0.072, "Zn 3d": 0.007, "Sn 5s": 0.079, "Sn 5p": 0.48}}, "ground_state": {"method": "r²SCAN", "program": "our DFT code", "energy_above_hull_meV_per_atom": 75, "magnetic_order": "none"}, "notes_on_the_results": {"notes": ["Within 1.5 eV of the Fermi level the density of states, per eV and atom and averaged over about 0.1 eV, is highest (0.39) at the lower end of that range. Within 1.5 eV of the Fermi level it is lowest (0.28) at +1.40 eV.", "The rest of the states lies in shells that aren't named, such as most elements' outer s, or in no orbital, as between the atoms. At the Fermi level it is so large that the named shells are a poor description. Most metals' empty p shells aren't projected on, so their neighbours' counts and shares take in part of that weight."]}, "run_times": {"this_property": ["Our DFT code, r²SCAN single point with density of states (8 atoms, 10×10×10 k-mesh, 18×18×18 k-mesh for the density of states): 35 s on 16 vCPUs (AMD EPYC)."]}}